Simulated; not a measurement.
{"formula": "Ni2Fe3V(PO4)6", "space_group": "R3", "property": "Bader charges", "method": {"name": "r²SCAN+U (U = 2.4 eV on Ni, 2.5 eV on Fe and 1 eV on V), with Bader's analysis of the density", "program": "our DFT code", "known_error": "In our tests on over 100 crystals, our DFT code's and VASP's mean charges of an element differed by 0.01 e in the median, and by about 0.3 e at most, in perchlorates, where our DFT code's match a calculation with all the electrons."}, "notes": ["Sites are numbered by element in the order of the structure's list, and are given only where an element's atoms differ by 0.05 e or more.", "A Bader charge is not an oxidation state: in a salt it's usually smaller, and in an alloy it also counts how the atoms share the space.", "Our own script averages the atoms' charges, and gives any maximum of the density on a bond between two like atoms of a non-metal or metalloid to those atoms.", "The remaining notes are on the crystal's structure and ground state.", "In our tests on oxides, the gap in r²SCAN with a U missed measured ones by 0.5 eV on average, and was about as often too wide as too narrow.", "r²SCAN+U can choose the wrong magnetic order, or give one to a crystal that really has none."], "caution": "The crystal's structure or ground state is in some doubt; see the notes after the results.", "values": {"mean_charges_e": {"Ni": 1.47, "Fe": 2.07, "V": 2.45, "P": 3.9, "O": -1.46}, "charges_of_unlike_sites_e": {"O1": -1.29, "O2": -1.41, "O3": -1.49, "O4": -1.49, "O5": -1.5, "O6": -1.49, "O7": -1.49, "O8": -1.5}, "mean_basin_volumes_Å3": {"Ni": 10.2, "Fe": 7.4, "V": 6.3, "P": 2.8, "O": 14.8}}, "structure": {"cell": {"a": 8.529, "c": 20.295}, "sites": [["Ni", "3a", 0, 0, 0.0007], ["Ni", "3a", 0, 0, 0.499], ["Fe", "3a", 0, 0, 0.1414], ["Fe", "3a", 0, 0, 0.6432], ["Fe", "3a", 0, 0, 0.8555], ["V", "3a", 0, 0, 0.3535], ["P", "9b", 0.039, 0.369, 0.4151], ["P", "9b", 0.0379, 0.6684, 0.9143], ["O", "9b", 0.0116, 0.8253, 0.3089], ["O", "9b", 0.0092, 0.1715, 0.4206], ["O", "9b", 0.0226, 0.8361, 0.9287], ["O", "9b", 0.1375, 0.4622, 0.4779], ["O", "9b", 0.1459, 0.4607, 0.3539], ["O", "9b", 0.1469, 0.6845, 0.8542], ["O", "9b", 0.1648, 0.483, 0.74], ["O", "9b", 0.1674, 0.6855, 0.24]], "relaxed_in": "r²SCAN+U (U = 2.4 eV on Ni, 2.5 eV on Fe and 1 eV on V)", "starting_structure": "a calculated one from the Materials Project"}, "ground_state": {"method": "r²SCAN+U", "program": "our DFT code", "energy_above_hull_meV_per_atom": 30, "magnetic_order": "ferrimagnetic", "kind_of_order_is_decided_in_this_method": false}, "notes_on_the_results": {"notes": ["The remaining notes are on the crystal's structure and ground state.", "The magnetic order is undecided, since the lowest states are too close to rank with confidence."]}, "run_times": {"this_property": ["Our DFT code, r²SCAN+U single point with Bader charges (36 atoms, 98 k-points, spin-polarised): 90 s on 16 vCPUs (AMD EPYC)."]}}